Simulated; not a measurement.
{"formula": "Be4B", "space_group": "P4/nmm", "property": "relaxed structure and ground state", "method": {"name": "PBE", "program": "dft", "in_general": "The crystal is relaxed with density functional theory in a plane-wave PAW code, using PBE, a GGA functional, with spin. DFT starts from a learned potential's guess (PET-MAD or PET-OMat) where that lies near the starting structure, and from the starting structure too where the guess goes far. A few collinear magnetic orders are tried wherever a moment survives, and the relaxation keeps the starting symmetry unless such an order lowers it. All this is at 0 K, for perfectly ordered crystals, without zero-point energy, spin–orbit coupling, a Hubbard U or long-range dispersion forces."}, "values": {"volume_Å3_per_atom": 7.85, "density_g_per_cm3": 1.98, "formation_energy_eV_per_atom": -0.016, "band_gap_eV": 0.0, "magnetic_order": "none"}, "structure": {"origin_choice": 2, "cell": {"a": 3.349, "c": 7}, "sites": [["Be", "2a", 0.75, 0.25, 0], ["Be", "2c", 0.25, 0.25, 0.481], ["Be", "4f", 0.75, 0.25, 0.3048], ["B", "2c", 0.25, 0.25, 0.1692]], "relaxed_in": "PBE", "starting_structure": "a measured one from the Crystallography Open Database", "before_relaxation": {"space_group": "P4/nmm", "origin_choice": 2, "cell": {"a": 3.369, "c": 7.05}, "sites": [["Be", "2a", 0.75, 0.25, 0], ["Be", "2c", 0.25, 0.25, 0.481], ["Be", "4f", 0.75, 0.25, 0.304], ["B", "2c", 0.25, 0.25, 0.169]]}}, "measured": ["Measured at an unlisted temperature: a = 3.369 Å and c = 7.050 Å (Becher and Schäfer, Zeitschrift für anorganische und allgemeine Chemie, 1962; COD 1511458). The relaxed volume is 1.9% smaller. In the measured cell, the relaxed fractional coordinates put every atom within 0.01 Å of its measured place."], "notes_on_the_results": {"notes": ["Relaxed Be₄B: space group P4/nmm, 10 atoms in the primitive cell, 7.85 Å³ per atom, 1.98 g/cm³", "Neighbours: Be1 has 4 B at 2.05 Å and 6 Be (2 at 2.13 and 4 at 2.37 Å) [BeB₄ tetrahedron]. Be2 has 12 Be (4 at 2.08, 4 at 2.25 and 4 at 2.38 Å) and 1 B at 2.18 Å. Be3 has 2 B at 1.92 Å and 9 Be at 2.08 to 2.37 Å. B has 9 Be (4 at 1.92, 4 at 2.05 and 1 at 2.18 Å).", "Formation energy: −0.016 eV per atom, from hcp Be (space group P6_3/mmc) and α-rhombohedral B (space group R-3m).", "Magnetism: no moments survive from a start with parallel spins.", "Band gap (PBE): none, so it is a metal. The density of states at the Fermi level, averaged over about 0.1 eV, is 0.09 per eV per atom."]}, "run_times": {"this_calculation": ["PBE single point, 4 runs (10 atoms): from 4 s (384 k-points, light settings) to 9 s (1,152 k-points) on 4 vCPUs (Intel Xeon), summing to 26 s.", "PBE relaxation (10 atoms, 486 k-points, 5 steps): 10 s on 4 vCPUs (Intel Xeon).", "PBE relaxation (10 atoms, 1,152 k-points, 6 steps): 16 s on 16 vCPUs (Intel Xeon).", "PBE single point with band energies (10 atoms, 576 k-points, bands at 270 k-points): 8 s on 4 vCPUs (Intel Xeon).", "Together these used 7.2 vCPU-minutes."]}}